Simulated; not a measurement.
{"formula": "Ag2GeO3", "space_group": "P2_12_12_1", "property": "point defect", "of": {"defect": "Cl on O's site", "site": ["O", "4a", 0.1516, 0.9154, 0.959]}, "method": {"name": "r²SCAN supercell at one k-point, searched from several starting structures in PBEsol, relaxed in VASP, given its energies by single points in our DFT code, corrected for its size, and set against HSE06's band edges", "program": "VASP 6.6.1 for the supercells' structures, with our DFT code for their energies, our DFT code for the band edges and the permittivity, and pydefect 0.10.1 for the correction", "known_error": "Twenty donors' levels were 0.15 eV from measured ones on average, but the seven deeper than 0.1 eV were 0.4 off and the worst 1.4; formation energies were 0.5 eV off for Schottky and Frenkel pairs, nearly all in halides, and a like calculation of neutral oxygen vacancies was 0.8 eV off. All those tests but the oxygen vacancies' had VASP's energies for the supercells, and not our DFT code's. The cells weren't relaxed again in our DFT code, which would usually change the energies only slightly."}, "notes": ["Only the nearest neighbours are listed, so longer bonds may be left out.", "The remaining notes are on the crystal's structure and ground state.", "r²SCAN puts Cu's and Ag's filled d levels too high, so such a compound's gap is typically 0.8 to 1.5 eV too narrow, and can close."], "caution": "Some of these results are doubtful; see the notes after them.", "structure": {"cell": {"a": 4.655, "b": 6.985, "c": 10.569}, "sites": [["Ag", "4a", 0.0174, 0.1039, 0.2729], ["Ag", "4a", 0.0905, 0.1292, 0.6245], ["Ge", "4a", 0.019, 0.6319, 0.5646], ["O", "4a", 0.1516, 0.9154, 0.959], ["O", "4a", 0.1945, 0.6436, 0.7107], ["O", "4a", 0.2279, 0.3282, 0.9404]], "relaxed_in": "r²SCAN", "starting_structure": "a calculated one from the Materials Project"}, "values": {"host_band_gap_eV": 1.31, "stable_charges": [1, 0], "further_charges_may_be_stable": true, "transition_levels": [{"charges": "+1/0", "above_valence_band_eV": 1.23, "below_conduction_band_eV": 0.08, "kind": "shallow donor"}], "formation_energy_with_fermi_level_at_valence_band_top_eV": {"+1": 1.03, "0": 2.26}, "formation_energy_with_fermi_level_in_mid_gap_eV": 1.69, "growth_for_these_energies": {"chemical_potentials_from_elements_at_0_K_eV": {"Cl": -1.22, "O": -0.38}, "in_equilibrium_with": ["the phases into which the crystal would decompose, in its place", "solid GeO₂ from the Materials Project", "solid AgCl from the Materials Project", "solid Ag₅GeO₄ from the Materials Project"]}}, "ground_state": {"method": "r²SCAN", "program": "our DFT code", "energy_above_hull_meV_per_atom": 15, "magnetic_order": "none"}, "notes_on_the_results": {"notes": ["Charges from +1 to −1 were calculated, in a supercell of 96 atoms whose images lie 11.6 Å apart. There, at one mean-value k-point, away from Γ, VASP relaxed ten defect structures with PBEsol, and then, with r²SCAN, the best at each charge that the defect held. A relaxation stops, often at its first step in the second functional, once it is predicted to gain under 4 meV more in the first or 8 meV in the second, and that gain is counted. One that runs out of steps may have up to 50 meV left. The size correction (after Kumagai and Oba) uses a static permittivity of 9.2 to 9.7 by axis, from our DFT code's perturbation theory with r²SCAN. That functional gives this crystal a direct gap of only 0.51 eV, so the permittivity is a rough one, from a coarse k-mesh that avoids the points of high symmetry. Of three sites it is on the one that is lowest at a charge of +1, by 0.17 and 1.13 eV in PBEsol. Its other charges were started only there, and on another site its levels may differ.", "Aligned by the mean electrostatic potential, HSE06's valence-band top lies 0.71 eV below r²SCAN's, and its conduction-band bottom 0.19 eV above r²SCAN's, whose gap is 0.41 eV with the supercell's settings. Unless it is said below, a deep level stays put while those edges move, so its depth changes by that edge's shift.", "The formation energies and levels are from single points in our DFT code with r²SCAN, at the same k-point, on the structures that VASP relaxed: the perfect cell's and the defect's at a charge of +1. The elements' energies are our DFT code's too, as the chemical potentials are. The structures, the spins, the orbitals that decide which states count and the band masses are VASP's. So are r²SCAN's own gap and band edges above.", "The level (+1/0) is shallow: no deeper state of its electron was found by a search that began in PBEsol, and a hydrogen-like model with a calculated band mass of 0.55 free-electron masses binds it by roughly 0.085 eV.", "At a charge of +1, it has 1 Ge at 2.21 Å and 3 Ag at 2.40 to 2.83 Å, where O had 1 Ge at 1.73 Å and 3 Ag at 2.14 to 2.50 Å.", "By these energies the crystal can't form from O₂ at 1000 K and 1 bar (−1.10 eV for O), so, of the growths that its competing phases allow, the one that needs the least of that gas is taken, whether or not it is the best. These energies put the crystal 15 meV per atom above its competing phases of other formulas, which is within the functional's error, so it is taken as level with them, which narrows the chemical potentials' range or fixes them.", "At a charge of −1 the extra electrons spread widely from each of the search's usual starting structures that settled in PBEsol, whose conduction band lies too low. So four distorted starting structures were relaxed again at a k-point where that band lies 0.51 eV higher. None gave a settled structure with those electrons localised in the gap. A DX centre isn't ruled out."]}, "run_times": {"this_property": ["Our DFT code, r²SCAN single point, 3 runs: from 24 s (24 atoms, 36 k-points) to 1.8 min (96 atoms, 1 k-point) on 4 vCPUs, summing to 3.2 min.", "Our DFT code, HSE06 single point with band energies (24 atoms, 64 k-points, bands at 1 k-point): 2.7 min on 32 vCPUs (AMD EPYC).", "Our DFT code, r²SCAN single point with band energies (24 atoms, 64 k-points, bands at 4 k-points): 1.7 min on 4 vCPUs (Intel Xeon).", "Our DFT code, r²SCAN DFPT permittivity and Born charges with their ground state (24 atoms, 30 k-points): 5.7 min on 16 vCPUs (AMD EPYC).", "Our DFT code, r²SCAN DFPT Γ-point phonons with their ground state (24 atoms, 30 k-points): 79 min on 16 vCPUs (AMD EPYC).", "pydefect, finite-size charge corrections, 9 runs: 2 to 3 s each on 4 vCPUs, summing to 20 s.", "Its runs, timed or not, include those on the perfect crystal, and any on an element, but not those behind its hull of competing phases."]}}